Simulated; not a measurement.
{"formula": "Eu5Pt2", "space_group": "C2/c", "property": "Mössbauer parameters", "of": {"nucleus": "151Eu"}, "method": {"name": "r²SCAN", "program": "dft", "known_error": "In our tests its isomer shifts missed 26 measured ones by 1.3 mm/s on average, of a range of 14."}, "notes": ["The parameters are for atoms at rest. Velocities are for the γ ray of 21.54 keV. The coupling is eQVzz, for the ground level's tabulated quadrupole moment Q of +903 mb (Stone, IAEA, INDC(NDS)-0833, 2021). A site's number counts its element's sites in the structure's order.", "The isomer shift is against EuF₃, from the density at the nucleus by a straight line that is fitted to the measured shifts of 26 sites. It spreads the shifts of Eu(II) about half as widely again as they are measured. For Eu(III) it has held only in oxides and a fluoride. Beside Cl and Br, r²SCAN left that ion partly divalent, and its shift 4 mm/s too low. We haven't compared this nucleus's calculated couplings with measured ones.", "Spin–orbit coupling is left out, which can move the gradients at and beside Eu and Pt. In our tests it moved some heavy elements' by next to nothing, and Bi's in Bi₂Se₃ by over half.", "The gradients are those of the magnetic state, whose order, uneven filling of the orbitals or slight distortion can give a site a gradient or an asymmetry that the structure's symmetry forbids.", "In a metal, Eu that is really trivalent or of intermediate valence can come out too nearly divalent, with a shift that is several mm/s too low.", "The remaining notes are on the crystal's structure and ground state.", "r²SCAN puts Eu's filled 4f levels too high, which narrows the gap of a compound of divalent Eu or closes it, and its volume can be 5% too small.", "r²SCAN can choose the wrong magnetic order in a metal."], "values": {"sites": {"Eu1": {"isomer_shift_mm_per_s": -4.1, "quadrupole_coupling_mm_per_s": -10.15, "Vzz_1e21_V_per_m2": -8.08, "asymmetry": 0.38, "Vzz_axis": "at 69° to its shortest bond (to Pt)"}, "Eu2": {"isomer_shift_mm_per_s": -4.9, "quadrupole_coupling_mm_per_s": -12.5, "Vzz_1e21_V_per_m2": -9.95, "asymmetry": 0.6, "Vzz_axis": "at 19° to its shortest bond (to Pt)"}, "Eu3": {"isomer_shift_mm_per_s": -4.7, "quadrupole_coupling_mm_per_s": 11.84, "Vzz_1e21_V_per_m2": 9.42, "asymmetry": 0.69, "Vzz_axis": "at 79° to its shortest bond (to Pt)"}}, "mean_isomer_shift_mm_per_s": -4.7}, "structure": {"cell": {"a": 16.604, "b": 6.787, "c": 7.738, "beta": 97.31}, "sites": [["Eu", "4e", 0, 0.076, 0.25], ["Eu", "8f", 0.0906, 0.3906, 0.9201], ["Eu", "8f", 0.2182, 0.0754, 0.3198], ["Pt", "8f", 0.1092, 0.2084, 0.5803]], "relaxed_in": "r²SCAN", "starting_structure": "a calculated one from the Materials Project"}, "ground_state": {"method": "r²SCAN", "program": "dft", "energy_above_hull_meV_per_atom": 0, "magnetic_order": "ferromagnetic"}, "notes_on_the_results": {"notes": ["No hyperfine field is given, since in our tests at Eu and Gd its contact part was 3 to 8 times the whole measured field."]}, "run_times": {"this_property": ["r²SCAN single point with electric field gradients, 2 runs (14 atoms, spin-polarised): 2.2 min (216 k-points) and 4.2 min (480 k-points) on 16 vCPUs (AMD EPYC)."]}}